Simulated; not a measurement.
{"formula": "Li3As", "space_group": "P6_3/mmc", "property": "electronic permittivity and Born charges", "method": {"name": "HSE06 perturbation theory, with the ions held, on the structure from r²SCAN", "program": "dft", "known_error": "In our tests of HSE06 on 19 crystals without moments, the electronic permittivity was typically 2% from the measured one, and at worst 35% too low."}, "notes": ["The indices and the reflectance, at normal incidence, hold well below the gap and above the vibrations, and the polarisability is by Clausius and Mossotti's relation. A single permittivity is a mean over directions, and the single index and the reflectance follow from the mean electronic permittivity. The principal indices are listed lowest first, and the birefringence is their spread.", "Tensors have x along a and y in the plane of a and b, and a Born tensor is that of the atom at its site's listed position, with a row for each direction of the field. An element's sites are numbered in the structure's order.", "The structure's stability wasn't tested in HSE06."], "caution": "Some of these results are doubtful; see the notes after them.", "values": {"electronic_permittivity": 6.62, "refractive_index": 2.57, "principal_refractive_indices": [2.571, 2.575, 2.575], "birefringence": 0.004, "reflectance_below_the_gap": 0.194, "electronic_polarisability_Å3_per_formula_unit": 9.93, "electronic_permittivity_tensor": [[6.63, 0, 0], [0, 6.63, 0], [0, 0, 6.61]], "born_charges_e": [{"site": "Li1", "mean": 0.8, "tensor": [[1.0, 0, 0], [0, 1.0, 0], [0, 0, 0.4]]}, {"site": "Li2", "mean": 0.88, "tensor": [[0.8, 0, 0], [0, 0.8, 0], [0, 0, 1.04]]}, {"site": "As", "mean": -2.56, "tensor": [[-2.61, 0, 0], [0, -2.61, 0], [0, 0, -2.48]]}]}, "measured": ["Measured: refractive index 2.28 (at 589 nm, only one index listed).", "Measured: refractive index 2.28 (at 589 nm)."], "structure": {"cell": {"a": 4.353, "c": 7.772}, "sites": [["Li", "2b", 0, 0, 0.25], ["Li", "4f", "1/3", "2/3", 0.5848], ["As", "2c", "1/3", "2/3", 0.25]], "relaxed_in": "r²SCAN", "starting_structure": "a measured one from the Crystallography Open Database"}, "ground_state": {"method": "r²SCAN", "program": "dft", "energy_above_hull_meV_per_atom": 0, "magnetic_order": "none"}, "notes_on_the_results": {"notes": ["Where the gap without exact exchange is narrow or closed, as it is here, HSE06's electronic permittivity can be far off.", "The remaining notes are on the crystal's structure and ground state.", "Learned potentials relaxed some other structures of this formula and put them higher, and DFT didn't calculate them, so one may still be lower.", "At its size, the gap in r²SCAN is typically 20 to 40% too narrow, by our tests, and can be under half the real one."]}, "run_times": {"this_property": ["HSE06 single point (8 atoms, 48 k-points): 5 s on 16 vCPUs (AMD EPYC).", "HSE06 DFPT permittivity and Born charges with their ground state (8 atoms, 48 k-points, 600-point k-mesh for the field's response in a reduced basis, 18-point k-mesh for the exact exchange in that response): 3.8 min on 16 vCPUs (AMD EPYC).", "Together these used 62 vCPU-minutes."]}}